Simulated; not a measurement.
{"formula": "Ti2Zn2Al", "space_group": "Cmmm", "property": "orbital make-up of the electronic states", "method": {"name": "r²SCAN, with Löwdin's projections of the states", "program": "our DFT code", "known_error": "In our tests on 61 crystals, our DFT code and VASP agreed within 0.05 eV on a centre and 1 point on a share nine times in ten, but another choice of orbitals often changes a share by 10 to 60% of itself, and typically moves a centre by 0.1 eV, or by 0.3 for an early metal's d and 0.7 for a metal's p."}, "notes": ["Our DFT code projects the states on free atoms' orbitals, made orthogonal by Löwdin's method, and our own script averages over energy, so counts and shares are approximate.", "A shell's centre is the mean energy of the middle 80% of its filled states, over all its element's atoms, and its marks are the means around their 10% and 90% points. Its count includes its share of the bonds, so a formally empty shell has one too.", "In our tests against measurement (in arXiv:1505.05245 and arXiv:2007.11150), r²SCAN put the d states of Zn and Cd 1.6 to 3.2 eV too high.", "Energies are from the Fermi level, and states are counted down to −17 eV. A shell may have gaps between its marks, so its centre is a mean and needn't be a level. Weight in a distant band can pull a mark far out, and the centre too.", "Densities of states are of both spins, and are converged to about 5%, except beside narrow peaks and in dips. Those at the Fermi level are averaged over about 0.1 eV, so beside a steep edge they take in its tail.", "The rest of the states lies in shells that aren't named, such as most elements' outer s, or in no orbital, as between the atoms. Most metals' empty p shells aren't projected on, so their neighbours' counts and shares take in part of that weight.", "The remaining notes are on the crystal's structure and ground state.", "r²SCAN can give a metal moments that are too large, or that the real one lacks, and can choose the wrong order."], "caution": "The crystal's structure or ground state is in some doubt; see the notes after the results.", "structure": {"cell": {"a": 4.186, "b": 12.892, "c": 2.859}, "sites": [["Ti", "4i", 0, 0.1058, 0], ["Zn", "4j", 0, 0.2991, 0.5], ["Al", "2c", 0.5, 0, 0.5]], "relaxed_in": "r²SCAN", "starting_structure": "a calculated one from the Alexandria database"}, "values": {"filled_shells": {"Ti 3d": {"electrons_per_atom": 3.1, "centre_eV": -1.5, "lower_mark_eV": -4.3, "upper_mark_eV": -0.3}, "Zn 3d": {"electrons_per_atom": 9.9, "centre_eV": -7.43, "lower_mark_eV": -7.9, "upper_mark_eV": -6.9}, "Al 3p": {"electrons_per_atom": 2.8, "centre_eV": -3.03, "lower_mark_eV": -6.7, "upper_mark_eV": -1.1}}, "states_at_the_fermi_level_per_eV_per_atom": 0.46, "mean_states_per_eV_per_atom_in_ranges_from_the_fermi_level": {"−1.5 to 0 eV": 0.68, "−0.3 to 0 eV": 0.61, "0 to 0.3 eV": 0.45, "0 to 1.5 eV": 0.69}, "shares_at_the_fermi_level_percent": {"Ti 3d": 75, "Al 3p": 6, "Zn 3d": 1, "the rest": 18}, "states_at_the_fermi_level_per_eV_per_atom_of_its_element": {"Ti 3d": 0.86, "Zn 3d": 0.013, "Al 3p": 0.14}}, "ground_state": {"method": "r²SCAN", "program": "our DFT code", "energy_above_hull_meV_per_atom": 21, "magnetic_order": "ferromagnetic", "kind_of_order_is_decided_in_this_method": false}, "notes_on_the_results": {"notes": ["Within 1.5 eV of the Fermi level the density of states, per eV and atom and averaged over about 0.1 eV, is highest (1.00) at +1.30 eV. Within 1.5 eV of the Fermi level it is lowest (0.42) at +0.10 eV.", "The remaining notes are on the crystal's structure and ground state.", "The magnetic order is undecided, since the lowest states are too close to rank with confidence."]}, "run_times": {"this_property": ["Our DFT code, r²SCAN single point with density of states, 2 runs (5 atoms, 972 k-points, 6,647-point k-mesh for the density of states, spin-polarised): 35 to 40 s each on 16 vCPUs (AMD EPYC)."]}}